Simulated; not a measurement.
{"formula": "Tl5PS4F2", "space_group": "Amm2", "property": "band gap", "method": {"name": "HSE06, without phonons or spin–orbit coupling, but for the values that name the coupling", "program": "dft", "known_error": "In our tests on 150 semiconductors to which it gave 1 to 4 eV, HSE06 missed the measured gap by 0.3 eV on average, and was up to about 1 eV too narrow in ionic ones."}, "notes": ["HSE06's band edges were sought on its k-mesh, at points where the ground state's bands lie at or near their edges, and where its own levels pointed to a narrower gap. So a place that symmetry doesn't fix is usually taken from those bands, and is only rough.", "The change that spin–orbit coupling makes to the gap is from HSE06 made self-consistent with it.", "In our tests on five halides of Tl or Pb, HSE06's gap with the coupling was 0.4 to 1.0 eV narrower than the measured one.", "Coordinates of k are in the reciprocal axes of the conventional cell."], "values": {"band_gap_eV": 2.2, "gap_type": "indirect", "valence_top_at": "zone-boundary point k = (0, 1, 0)", "conduction_bottom_at": "zone-boundary point k = (0.5, 1, 0)", "least_direct_gap_eV": 2.42, "least_direct_gap_at": "near k = (0, 0.6, 0)", "band_gap_with_spin_orbit_eV": 2.1, "least_direct_gap_with_spin_orbit_eV": 2.28}, "structure": {"cell": {"a": 8.167, "b": 9.785, "c": 7.503}, "sites": [["Tl", "2a", 0, 0, 0], ["Tl", "8f", 0.2247, 0.1814, 0.3674], ["P", "2b", 0.5, 0, 0.8982], ["S", "4c", 0.2939, 0, 0.7416], ["S", "4e", 0.5, 0.1712, 0.0558], ["F", "4d", 0, 0.2565, 0.1032]], "relaxed_in": "r²SCAN+rVV10", "starting_structure": "a calculated one from the Alexandria database"}, "ground_state": {"method": "r²SCAN+rVV10", "program": "dft", "energy_above_hull_meV_per_atom": 66, "band_gap_eV": 1.79, "band_gap_with_spin_orbit_eV": 1.69, "magnetic_order": "none"}, "run_times": {"this_property": ["HSE06 single point with band energies, 2 runs (12 atoms): 12 s (16 k-points, bands at 2 k-points) and 18 s (32 k-points, bands at 3 k-points) on 16 vCPUs (Intel Xeon).", "HSE06+SOC single point with band energies (12 atoms, 16 k-points, bands at 2 k-points): 2.6 min on 16 vCPUs (Intel Xeon).", "Together these used 50 vCPU-minutes."]}}